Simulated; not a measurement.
{"formula": "Y3Cu4Sn4", "space_group": "Immm", "property": "optical response and colour of a metal", "method": {"name": "r²SCAN", "program": "dft", "known_error": "In our tests on 21 metals, its reflectance near 633 nm missed the measured one by 4 percentage points in the median, but by 19 to 28 in copper, TiN and AuAl₂, and in an earlier test by 38 in VN."}, "notes": ["The spectrum is that of independent particles, without local fields or spin–orbit coupling. The free electrons' damping isn't calculated, but taken as 0.1 eV. The transitions between bands are smeared by 0.1 eV, and their lifetimes, which would smooth peaks and dips, are left out.", "A reflectance is a flat surface's at normal incidence, and the colour is that of its mirror reflection in daylight. They and ε are means over polarisations. The film is free-standing and has that mean ε, and the sunlight is AM1.5G. The sphere is far smaller than the wavelength, and a value for a range is a mean over photon energy. The dip is the lowest clear local minimum from 390 to 750 nm, and its place is only rough.", "r²SCAN puts the filled d bands of Cu too high, so any transitions from them begin too low, in a true metal by some tenths of an eV.", "The lowest plasmon is taken as the first energy at which ε₁ rises through zero with an ε₂ under 2, or under 5 if that zero is sharp. The strongest peak of energy loss can lie far higher. Over 8 eV ε₁ often grazes zero, so the plasmon can be many eV wide, and another zero could have counted. Its energy hasn't been tested against measurement."], "structure": {"cell": {"a": 4.453, "b": 6.933, "c": 14.659}, "sites": [["Y", "2a", 0, 0, 0], ["Y", "4j", 0.5, 0, 0.3684], ["Cu", "8l", 0, 0.3139, 0.3296], ["Sn", "4h", 0, 0.2024, 0.5], ["Sn", "4i", 0, 0, 0.2166]], "relaxed_in": "r²SCAN", "starting_structure": "a calculated one from the Materials Project"}, "values": {"unscreened_plasma_energy_of_free_electrons_eV": 3.14, "least_unscreened_plasma_energy_over_polarisations_eV": 2.5, "polarisation_of_plasmon_and_onset": "along a", "lowest_plasmon_eV": 14.1, "interband_onset_eV": null, "reflectance_percent": {"450 nm": 49, "550 nm": 49, "633 nm": 47, "650 nm": 48}, "permittivity_at_633_nm": {"ε1": 6.3, "ε2": 18}, "dip_in_reflectance": {"wavelength_nm": 610, "reflectance_percent": 47}, "interband_ε2": {"0.5 eV": 32, "0.75 eV": 22, "1 eV": 18, "1.25 eV": 17, "1.5 eV": 23, "2 eV": 17, "3 eV": 17, "5 eV": 8.9}, "colour_CIELAB": {"L*": 75, "a*": -2, "b*": -1, "C*": 2}, "sunlight_absorbed_by_an_opaque_piece_percent": 49, "daylight_through_a_10_nm_film_percent": 23, "width_of_hyperbolic_range_eV": 0.0, "absorption_of_a_small_sphere_in_water_um2_per_um3": {"400 to 700 nm": 12, "700 to 1350 nm": 4.9}, "mean_interband_ε2_from_800_to_2500_nm": 21}, "ground_state": {"method": "r²SCAN", "program": "dft", "energy_above_hull_meV_per_atom": 0, "magnetic_order": "none"}, "notes_on_the_results": {"notes": ["The free electrons' plasma energy is 3.14 eV (3.8 along a, 3.0 along b and 2.5 along c). The plasmon is given for light polarised along a, where the crystal conducts best. That polarisation's ε₁ first rises through zero at 0.91 eV, but with an ε₂ of 19 that is too damped to count as a plasmon. The lowest zero that is sharp, or has little loss, is the plasmon at 14.10 eV.", "Up to 8 eV, the mean ε₂ of the transitions between bands has a local peak of 22 at 1.6 eV. For light polarised along a, the ε₂ of the transitions between bands is already over 1 at 0.3 eV, the lowest energy that is looked at, so no onset is given. A clear window, in which it stays under 1 just above the plasmon, is looked for only where the plasmon lies under 5 eV.", "At 633 nm, depending on the polarisation, it reflects 45% along a, 49% along b and 47% along c, a contrast of 4 points.", "The absorption of a small sphere of it in water has no strong, clear peak between 0.5 and 5 eV, but rises to 61 μm² per μm³ by 5 eV. The sphere's plasmon needs ε₁ near −3.5 and a small ε₂.", "From 2.87 eV to 3.85 eV, ε₁ is negative for one polarisation and positive for another, and that is the widest of several such stretches. But to count as hyperbolic it has to be larger in size than ε₂ in both, and no such range is 0.05 eV wide. Within that stretch it comes nearest at 3.16 eV, where ε is 2.6 + 16i along a, −3.4 + 19i along b and 0.19 + 17i along c."]}, "run_times": {"this_property": ["r²SCAN single point with independent-particle optics (11 atoms, 320 k-points, 80 empty bands): 33 min on 4 vCPUs (AMD EPYC)."]}}